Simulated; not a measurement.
{"formula": "HfV4Mn5", "space_group": "P4/mmm", "property": "magnetic moments under pressure", "method": {"name": "r²SCAN, from cells of slightly less and more volume with the shape and atoms relaxed, at 0 K", "program": "dft", "known_error": "In our tests of r²SCAN on three strongly magnetic metals, the net moment's fall with pressure was within 12% of the measured one in two of them, but three times too small in YFe₂, and in 29 crystals whose d ln m/d ln V was 1 or more, another meta-GGA found no magnetic order in half, and typically differed by a factor of two in the rest."}, "notes": ["r²SCAN can give V, Cr or Mn moments that are too large, or that the real metal lacks, and may then make it far too soft. In one test, on ten metals in which a third or more of the atoms were of those elements and had at least 1 μB, three bulk moduli were 24 to 43% below the measured ones, and the rest within 18%.", "The values leave out spin–orbit coupling.", "The remaining notes are on the crystal's structure and ground state.", "r²SCAN can give a metal moments that are too large, or that the real one lacks, and can choose the wrong order.", "r²SCAN's large moments on V or Mn made several metals' volumes over 5% too large in our tests."], "values": {"log_moment_slope_with_log_volume": 1.61, "hydrostatic_bulk_modulus_GPa": 82.7}, "structure": {"cell": {"a": 3.015, "c": 15.697}, "sites": [["Hf", "1a", 0, 0, 0], ["V", "2g", 0, 0, 0.2135], ["V", "2g", 0, 0, 0.4049], ["Mn", "1d", 0.5, 0.5, 0.5], ["Mn", "2h", 0.5, 0.5, 0.1248], ["Mn", "2h", 0.5, 0.5, 0.3111]], "relaxed_in": "r²SCAN", "starting_structure": "a calculated one from the Alexandria database"}, "ground_state": {"method": "r²SCAN", "program": "dft", "energy_above_hull_meV_per_atom": 28, "magnetic_order": "ferrimagnetic"}, "notes_on_the_results": {"notes": ["With 2% less and more volume (steps of 0.02 in ln V), and the shape and atoms relaxed, in the same magnetic order, the pressure changes by +1.71 and −1.60 GPa, which is a bulk modulus of 82.7 GPa. Each 1% of volume changes a by 0.38% and c by 0.24%.", "The integral of the spin density's size, which is 2.60 μB per atom, changes by −3.34% when squeezed and by +3.11% when stretched, so d ln m/d ln V is 1.61. The net moment changes by −0.152 and +0.142 μB per formula unit."]}, "run_times": {"this_property": ["r²SCAN relaxation in a fixed cell, 5 runs (10 atoms, 676 k-points, spin-polarised): from 17 s (1 step) to 90 s (4 steps) on 16 vCPUs, summing to 3.1 min."]}}